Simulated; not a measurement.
{"formula": "Sc3MoN4", "space_group": "P2/c", "property": "orbital make-up of the electronic states", "method": {"name": "r²SCAN, with Löwdin's projections of the states", "program": "our DFT code", "known_error": "In our tests on 61 crystals, our DFT code and VASP agreed within 0.05 eV on a centre and 1 point on a share nine times in ten, but another choice of orbitals often changes a share by 10 to 60% of itself, and typically moves a centre by 0.1 eV, or by 0.3 for an early metal's d and 0.7 for a metal's p."}, "notes": ["Our DFT code projects the states on free atoms' orbitals, made orthogonal by Löwdin's method, and our own script averages over energy, so counts and shares are approximate.", "A shell's centre is the mean energy of the middle 80% of its filled states, over all its element's atoms, and its marks are the means around their 10% and 90% points. Its count includes its share of the bonds, so a formally empty shell has one too.", "What a shell has below the lowest energy that is counted, as in the 2s bands of N, O and F, is left out, so its count can be short.", "Energies are from the valence-band top, and states are counted down to −12 eV. A shell may have gaps between its marks, so its centre is a mean and needn't be a level. Weight in a distant band can pull a mark far out, and the centre too.", "The shares of the highest filled and the lowest empty state are means over any states that are degenerate with them. Those within 0.3 eV can differ, since a flatter band nearby can outweigh that state.", "The rest of the states lies in shells that aren't named, such as most elements' outer s, or in no orbital, as between the atoms. Most metals' empty p shells aren't projected on, so their neighbours' counts and shares take in part of that weight.", "The d shell of Sc is wide enough to take in part of the neighbours' states, so its weight in the filled states can be too high.", "The remaining notes are on the crystal's structure and ground state.", "r²SCAN can choose the wrong magnetic order, or give one to a crystal that really has none."], "caution": "The crystal's structure or ground state is in some doubt; see the notes after the results.", "structure": {"cell": {"a": 5.455, "b": 6.278, "c": 5.397, "beta": 109.3}, "sites": [["Sc", "2e", 0, 0.1258, 0.25], ["Sc", "2e", 0, 0.6276, 0.25], ["Sc", "2f", 0.5, 0.3768, 0.25], ["Mo", "2f", 0.5, 0.8882, 0.25], ["N", "4g", 0.2493, 0.127, 0.0007], ["N", "4g", 0.2531, 0.3716, 0.4998]], "relaxed_in": "r²SCAN", "starting_structure": "a calculated one from the Alexandria database"}, "values": {"filled_shells": {"Sc 3d": {"electrons_per_atom": 1.5, "centre_eV": -3.83, "lower_mark_eV": -5.6, "upper_mark_eV": -1.6}, "Mo 4d": {"electrons_per_atom": 4.4, "centre_eV": -3.35, "lower_mark_eV": -5.9, "upper_mark_eV": -0.4}, "N 2p": {"electrons_per_atom": 4.2, "centre_eV": -4.06, "lower_mark_eV": -5.7, "upper_mark_eV": -2.2}}, "shares_within_0.3_eV_of_the_valence_band_top_percent": {"Mo 4d": 53, "N 2p": 33, "Sc 3d": 11, "the rest": 3}, "shares_within_0.3_eV_of_the_conduction_band_bottom_percent": {"Mo 4d": 47, "Sc 3d": 31, "N 2p": 20, "the rest": 2}, "shares_of_the_highest_filled_state_percent": {"Mo 4d": 50, "N 2p": 42, "Sc 3d": 6, "the rest": 3}, "shares_of_the_lowest_empty_state_percent": {"Mo 4d": 42, "Sc 3d": 36, "N 2p": 20, "the rest": 2}}, "ground_state": {"method": "r²SCAN", "program": "our DFT code", "energy_above_hull_meV_per_atom": 0, "magnetic_order": "antiferromagnetic"}, "notes_on_the_results": {"notes": ["The remaining notes are on the crystal's structure and ground state.", "Without a U, the gap in r²SCAN of a compound with moments on an open d shell can be several times too narrow."]}, "run_times": {"this_property": ["Our DFT code, r²SCAN single point with density of states (32 atoms, 96 k-points, 539-point k-mesh for the density of states, spin-polarised): 87 s on 16 vCPUs (AMD EPYC)."]}}